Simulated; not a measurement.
{"formula": "Be3N2", "space_group": "Ia-3", "property": "electric field gradients and quadrupole couplings", "method": {"name": "r²SCAN", "program": "dft", "known_error": "In our tests on 74 crystals, 83 quadrupole couplings of various elements lay typically 10% from the measured ones, and within 25% four times in five, though small ones can be far off."}, "notes": ["The gradients are for atoms at rest. Vzz is the tensor's principal value of largest size. A coupling is the size of eQVzz/h, for the isotope's tabulated quadrupole moment Q (Stone, IAEA, INDC(NDS)-0833, 2021). A site's number counts its element's sites in the structure's order.", "The remaining notes are on the crystal's structure and ground state.", "The gap in r²SCAN is typically 20 to 30% too narrow, by our tests."], "caution": "Some of these results are doubtful; see the notes after them.", "values": {"sites": {"Be": {"Vzz_1e21_V_per_m2": 0.27, "asymmetry": 0.97, "isotope": "9Be", "quadrupole_coupling_size_MHz": 0.352, "highest_NQR_line_MHz": 0.201}, "N1": {"Vzz_1e21_V_per_m2": -1.22, "asymmetry": 0.0, "Vzz_axis": "along ⟨111⟩", "isotope": "14N", "quadrupole_coupling_size_MHz": 0.601, "highest_NQR_line_MHz": 0.451}, "N2": {"Vzz_1e21_V_per_m2": 0.59, "asymmetry": 0.32, "Vzz_axis": "at 43° to its shortest bond (to Be)", "isotope": "14N", "quadrupole_coupling_size_MHz": 0.29, "highest_NQR_line_MHz": 0.241}}}, "structure": {"cell": {"a": 8.114}, "sites": [["Be", "48e", 0.1043, 0.1361, 0.6302], ["N", "8a", 0, 0, 0], ["N", "24d", 0.271, 0, 0.25]], "relaxed_in": "r²SCAN", "starting_structure": "a measured one from the Crystallography Open Database"}, "ground_state": {"method": "r²SCAN", "program": "dft", "energy_above_hull_meV_per_atom": 0, "magnetic_order": "none"}, "notes_on_the_results": {"notes": ["By Löwdin's projections, N1's p orbital along the axis of Vzz holds 1.50 electrons, and the two across it 1.44 each on average; N2's p orbital along the axis of Vzz holds 1.44 electrons, and the two across it 1.46 each on average. These counts move charge from anions to cations, so they compare only between sites with like neighbours, and to about 0.03 electron. In our tests an imbalance of under 0.2 electron followed the gradient poorly.", "Where the asymmetry is near 1, Vzz's sign and axis say little."]}, "run_times": {"this_property": ["r²SCAN single point with electric field gradients (40 atoms, 6×6×6 k-mesh): 5 s on 16 vCPUs (AMD EPYC).", "r²SCAN single point (40 atoms, 6×6×6 k-mesh): 8 s on 16 vCPUs (AMD EPYC).", "Together these used 3.5 vCPU-minutes."]}}